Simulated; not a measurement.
{"formula": "Na2S", "space_group": "Fm-3m", "property": "relaxed structure and ground state", "method": {"name": "PBEsol", "program": "dft", "in_general": "The crystal is relaxed with density functional theory in a plane-wave PAW code, using PBEsol, a GGA functional, with spin. DFT starts from a learned potential's guess (PET-MAD or PET-OMat) where that lies near the starting structure, and from the starting structure too where the guess goes far. A few collinear magnetic orders are tried wherever a moment survives, and the relaxation keeps the starting symmetry unless such an order lowers it. All this is at 0 K, for perfectly ordered crystals, without zero-point energy, spin–orbit coupling, a Hubbard U or long-range dispersion forces."}, "values": {"volume_Å3_per_atom": 22.93, "density_g_per_cm3": 1.88, "formation_energy_eV_per_atom": -1.072, "band_gap_eV": 2.42, "least_direct_gap_eV": 2.42, "magnetic_order": "none"}, "structure": {"cell": {"a": 6.504}, "sites": [["Na", "8c", 0.25, 0.25, 0.25], ["S", "4a", 0, 0, 0]], "relaxed_in": "PBEsol", "starting_structure": "a measured one from the Crystallography Open Database", "before_relaxation": {"space_group": "Fm-3m", "cell": {"a": 6.547}, "sites": [["Na", "8c", 0.25, 0.25, 0.25], ["S", "4a", 0, 0, 0]]}}, "measured": ["Measured at an unlisted temperature: a = 6.547 Å (Bonneau et al., Inorganic Chemistry 31, 2127, 1992; COD 4344366). The relaxed volume is 2.0% smaller."], "notes_on_the_results": {"notes": ["Relaxed Na₂S: space group Fm-3m, 3 atoms in the primitive cell, 22.93 Å³ per atom, 1.88 g/cm³", "Neighbours: Na has 4 S at 2.82 Å [NaS₄ tetrahedron]. S has 8 Na at 2.82 Å [SNa₈ cube]. The shortest Na–Na distance is 3.25 Å.", "Formation energy: −1.072 eV per atom, from bcc Na (space group Im-3m) and orthorhombic S₈ (space group Fddd).", "Magnetism: no moments survive from a start with parallel spins.", "Band gap (PBEsol): 2.42 eV, direct, at Γ."]}, "run_times": {"this_calculation": ["PBEsol single point, 2 runs (3 atoms): 1 s (5×5×5 k-mesh, spin-polarised) and 1 s (8×8×8 k-mesh) on 4 vCPUs (AMD EPYC).", "PBEsol relaxation (3 atoms, 5×5×5 k-mesh, 3 steps): 1 s on 4 vCPUs (AMD EPYC).", "PBEsol single point with band energies, 2 runs (3 atoms, 5×5×5 k-mesh): 1 s (bands at 47 k-points) and 1 s (bands at 9 k-points) on 4 vCPUs (AMD EPYC).", "Together these used 20 vCPU-seconds."]}}